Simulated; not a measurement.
{"guest": "F", "face": "C49-TiSi₂(021)", "about": "F on the face and between the atoms under it. That bears on whether it gathers at the face of a growing film of TiSi2, or is buried in it. The face was cut from the crystal with a = 3.54, b = 13.59, c = 3.57 Å, with Si outermost. By rev-vdW-DF2's static energies this ending would take up more Si even at the film's Si-poor limit, so the real face would probably be partly covered.", "coverage": "8 F atoms in the cell, or 9.8 on each nm². One goes under the face while the others stay on their sites.", "method": "Plane-wave PAW DFT in VASP 6.6.1, with its usual datasets at 450 eV. rev-vdW-DF2 made the structures, from the proposals of the learned potential PET-MAD. RPBE, BEEF-vdW and r²SCAN+rVV10 are single points on those, with all lengths scaled to each one's own lattice. The face is an ideal one, in a small cell with no other defect, and energies are electronic unless they say otherwise. The slab is Ti24Si48, 11.8 Å thick with its lowest 24 atoms held, in a cell of 0.81 nm² by 25.3 Å. Its k-mesh is 2×2 shifted for structures and 4×4 shifted for energies, which are extrapolated from a Gaussian smearing of 0.2 eV, and have a dipole correction. The slab's runs have no spin, and each state was tested for a magnet from one start in rev-vdW-DF2. Against rev-vdW-DF2's, lengths are +0.8% in RPBE, -0.1% in BEEF-vdW, -0.4% in r²SCAN+rVV10. A depth is measured from the surface that a ball of radius 4 Å traces as it rolls over the film's nuclei. An atom is on the face where that is negative, shallow down to 2.37 Å, and deep from there to 4.73 Å.", "search": "PET-MAD relaxed 64 layers on the lone atom's sites, and DFT 3 of them. The layer is the lowest whose atoms all stay apart and on the face. It was then lowered by 1 move of a single atom to a better site on the face. The atom that goes under is PET-MAD's most weakly bound, among those whose removal moves no other by over 0.9 Å, if there are any. PET-MAD relaxed 480 starts of that atom, on the face and under it, and found 90 minima that leave the other atoms on their sites. DFT relaxed the lowest few of each zone, and also started in up to three shallow holes where PET-MAD has no minimum. A zone's state is the lowest that ended there. Any structure in which whole planes of the film had slid was set aside, even if lower, since these values are for the unfaulted film. PET-MAD then tried 96 bands between near minima, and 48 pushes of the atom. A top is the highest saddle that DFT converged on the lowest route that was found between two states, and was followed down on both sides. A route may begin at any site on the face whose depth is less than −0.8 Å, since moves along the face are taken to be easier. A lower state or route may exist, and a hop this near the face needn't have the bulk's barrier. Last, as a test, each buried state with a film atom over 0.6 Å off its clean site was shaken at random, by about 0.08 Å an atom, and relaxed again. One such shake can miss an unstable state.", "known_errors": ["Our check against measurements, mostly quoted ones, had only lone atoms in pure metals, with no halogen and only two on a lattice site. It added the interstitials' zero-point energies. For the deepest H's energy against the enthalpy of solution in the bulk, in 14 cases (H), rev-vdW-DF2 was off by a mean 0.11 eV (24% of their mean size), and by 21% in the changes between them, which met our mark. The first figure is 42% in RPBE, 52% in BEEF-vdW and 23% in r²SCAN+rVV10. For the face's state against the deepest, beside the enthalpy of segregation, in 15 cases (C, S, Si and H), rev-vdW-DF2 was off by a mean 0.29 eV (23% of their mean size), and by 56% in the changes between them, which missed our mark. The first figure is 25% in RPBE, 25% in BEEF-vdW and 30% in r²SCAN+rVV10. Those on a lattice site were off by 0.70 eV (50%) and 0.75 eV (79%), against measurements that we had marked beforehand as weak.", "For the barriers against measured ones, most of which are of diffusion in the bulk and were set beside the inner hop's, in 15 cases (C, H, N and O), rev-vdW-DF2 was off by a mean 0.24 eV (18% of their mean size), and by 34% in the changes between them, which missed our mark. The first figure is 17% in RPBE, 19% in BEEF-vdW and 19% in r²SCAN+rVV10.", "In random samples, the differences between a case's states and tops moved by a mean 0.01 eV (1% of their mean size) and at most 0.10 eV, in 174 cases, with two more k-points each way in rev-vdW-DF2. Lone atoms' formation energies then moved by a mean 0.01 eV (1% of their mean size) and at most 0.14 eV, in 171 cases. The Bader charges' grid wasn't tested.", "Our DFT code, a second code with its own datasets, differed on the energies between states and tops by a mean 0.02 eV (1% of their mean size) and at most 0.14 eV, in 122 cases, and in r²SCAN+rVV10 by a mean 0.02 eV (1% of their mean size) and at most 0.15 eV, in 122 cases. It didn't repeat the formation energies.", "On lattice sites, a larger slab moved those differences in rev-vdW-DF2 by a mean 0.11 eV (13% of their mean size) and at most 0.53 eV, in 18 cases, and the formation energies by a mean 0.09 eV (5% of their mean size) and at most 0.59 eV, in 20 cases.", "Between the atoms, a larger slab moved those differences in rev-vdW-DF2 by a mean 0.08 eV (4% of their mean size) and at most 0.37 eV, in 9 cases, and the formation energies by a mean 0.05 eV (4% of their mean size) and at most 0.20 eV, in 9 cases.", "With three times the starts, on the same potential, 1 of 119 states and 1 of 15 tops were new or over 0.05 eV lower."], "states": {"on the face": {"mean_formation_energy_eV": {"from": "HF less ½ H2, in the gas", "rev-vdW-DF2": -1.35, "RPBE": -1.05, "BEEF-vdW": -1.29, "r²SCAN+rVV10": -1.49, "range": "0.44 eV, 34% of their mean size", "signs": "agree"}, "in_rev-vdW-DF2": {"depth_Å": -0.94, "height_over_the_clean_face's_outermost_atoms_Å": 0.68, "nearest_neighbours_Å": {"Si": [1.71]}, "nearest_other_guest_Å": 2.38, "bader_charge_e": -0.85, "largest_move_of_a_film_atom_Å": 1.18, "strain_energy_of_the_film_without_its_guests_on_the_structures_mesh_eV": 3.53, "wavenumbers_cm-1": "241 308 488", "it_and_its_neighbours_Å": "F 0.00 0.00 0.68; Si -1.18 -1.24 0.65; F 0.29 4.41 0.96; F -2.54 -0.17 0.70; F -2.80 -3.78 1.94; F -4.25 -2.36 0.46; F 1.37 2.38 2.12; F -1.08 -1.60 2.22; F -0.60 2.30 0.56"}}, "shallow": {"energy_over_that_on_the_face_eV": {"rev-vdW-DF2": 3.25, "RPBE": 3.23, "BEEF-vdW": 3.31, "r²SCAN+rVV10": 3.58, "range": "0.35 eV, 10% of their mean size", "signs": "agree"}, "in_rev-vdW-DF2": {"depth_Å": 0.76, "height_over_the_clean_face's_outermost_atoms_Å": -1.13, "nearest_neighbours_Å": {"Si": [2.02, 2.47], "Ti": [2.03, 2.17]}, "nearest_other_guest_Å": 2.48, "bader_charge_e": -0.86, "largest_move_of_a_film_atom_Å": 1.61, "strain_energy_of_the_film_without_its_guests_on_the_structures_mesh_eV": 6.47, "wavenumbers_cm-1": "221 280 357", "it_and_its_neighbours_Å": "F 0.00 0.00 -1.13; Si -1.42 -1.12 -2.01; Ti -0.35 1.98 -0.82; Ti 2.16 -0.09 -1.28; Si 1.04 -0.38 1.07; F -0.15 0.84 1.20; F -3.65 -3.29 0.69; F 2.73 1.96 1.93; F 1.01 3.09 0.49; F 1.58 -0.54 2.58; F -1.46 -4.40 2.04; F -0.08 -1.62 0.99"}}, "deep": {"energy_over_that_on_the_face_eV": {"rev-vdW-DF2": 3.41, "RPBE": 3.46, "BEEF-vdW": 3.54, "r²SCAN+rVV10": 3.66, "range": "0.25 eV, 7% of their mean size", "signs": "agree"}, "in_rev-vdW-DF2": {"depth_Å": 2.38, "height_over_the_clean_face's_outermost_atoms_Å": -3.14, "nearest_neighbours_Å": {"Si": [1.79], "Ti": [2.15, 2.16]}, "nearest_other_guest_Å": 4.46, "bader_charge_e": -0.96, "largest_move_of_a_film_atom_Å": 1.56, "strain_energy_of_the_film_without_its_guests_on_the_structures_mesh_eV": 4.51, "wavenumbers_cm-1": "222 307 425", "it_and_its_neighbours_Å": "F 0.00 0.00 -3.14; Si 0.28 -0.26 -1.40; Ti 1.37 1.30 -4.19; Ti -0.73 -1.74 -4.20; F 1.87 3.83 0.77; F -1.00 -0.66 1.15; F -1.01 -3.73 2.04; F -2.68 -2.64 0.51; F 3.55 2.53 2.19; F 1.16 -1.26 2.24; F 2.04 1.39 0.58"}}}, "barriers": {"rates": "By transition-state theory for one atom, at kT/h over the highest in free energy of the top and the two states, with no tunnelling or count of equivalent paths. Only that atom vibrates, harmonically and as in rev-vdW-DF2, with modes under 50 cm⁻¹ raised to that. At a top it has the two modes across its own motion.", "°C": [200, 300, 400], "from the face to the shallow state": "Unknown, which doesn't show that it's high. The search hadn't ended after 170 DFT calculations.", "from the shallow state to the deep state": {"route": "PET-MAD's route has 10 saddles, of which DFT tried the highest 4. DFT tried the tops of 2 routes.", "inward": {"no_single_barrier_or_rate": "In rev-vdW-DF2 on the structures' mesh, the route passes a minimum 3.23 eV under this state, at a depth of -1.6 Å, from which it has to climb 3.54 eV. That minimum would hold the atom, and the top's height wouldn't give the time that this way takes.", "top_over_this_state_eV": {"rev-vdW-DF2": 0.37, "RPBE": 0.21, "BEEF-vdW": 0.28, "r²SCAN+rVV10": 0.25, "range": "0.16 eV, 58% of their mean size"}}, "outward": {"no_single_barrier_or_rate": "In rev-vdW-DF2 on the structures' mesh, the route passes a minimum 3.40 eV under this state, at a depth of -1.6 Å, from which it has to climb 3.28 eV. That minimum would hold the atom, and the top's height wouldn't give the time that this way takes.", "top_over_this_state_eV": {"rev-vdW-DF2": 0.22, "RPBE": -0.01, "BEEF-vdW": 0.05, "r²SCAN+rVV10": 0.17, "range": "0.23 eV, 204% of their mean size"}}, "top_in_rev-vdW-DF2": {"depth_Å": 1.5, "height_over_the_clean_face's_outermost_atoms_Å": -2.26, "nearest_neighbours_Å": {"Ti": [2.1, 2.13], "Si": [2.42]}, "nearest_other_guest_Å": 4.27, "bader_charge_e": -0.82, "largest_move_of_a_film_atom_Å": 2.67, "strain_energy_of_the_film_without_its_guests_on_the_structures_mesh_eV": 4.57, "wavenumbers_cm-1": "233 266", "it_and_its_neighbours_Å": "F 0.00 0.00 -2.26; Ti 0.25 1.77 -1.17; Ti -1.60 -0.87 -1.16; Si 0.72 -0.63 -0.04; F 2.43 3.79 0.82; F 2.70 -1.00 2.32; F -0.65 -3.60 1.92; F -2.22 -2.50 0.39; F 4.20 2.64 2.28; F 2.08 -3.42 2.36; F 2.78 1.30 0.74"}, "minima_on_its_two_sides_in_rev-vdW-DF2": {"outer": {"is": "with one of the film's atoms moved by over 1.5 Å", "depth_Å": 1.51, "eV_against_the_top_on_the_structures_mesh": -0.34}, "inner": {"is": "with one of the film's atoms moved by over 1.5 Å", "depth_Å": 1.27, "eV_against_the_top_on_the_structures_mesh": -0.43}}}}, "doubts": ["Some of these results are doubtful; see the notes after them."], "notes_on_the_results": {"doubts": ["The shallow state has one of the film's atoms 1.3 Å off its site, so its energy includes that rearrangement.", "The shallow state isn't the lowest that was found. A structure with one of the film's atoms moved by over 1.5 Å lies 0.12 eV lower, in rev-vdW-DF2 on the structures' mesh, and such structures weren't sought for themselves.", "The top before the deep state has a minimum on its inner side that lies 0.29 eV under that side's state, so the barrier from there is that much higher.", "The top before the deep state is mainly a motion of other atoms than the one that goes in, so its prefactors are rough."]}, "run_times": ["rev-vdW-DF2 single points on a crystal at several volumes in VASP (6 atoms): 1,139 s on 16 vCPUs (AMD EPYC).", "RPBE single points on a crystal at several volumes in VASP (6 atoms): 303 s on 16 vCPUs (Intel Xeon).", "BEEF-vdW single points on a crystal at several volumes in VASP (6 atoms): 1,017 s on 16 vCPUs (AMD EPYC).", "r²SCAN+rVV10 single points on a crystal at several volumes in VASP (6 atoms): 1,072 s on 16 vCPUs (AMD EPYC).", "a search with the learned potential PET-MAD, 12 runs (72 to 80 atoms): 23 to 12,950 s each on 16 vCPUs (AMD EPYC, Intel Xeon).", "rev-vdW-DF2 relaxation of a slab in VASP, with the learned potential PET-MAD choosing the steps, 30 runs (72 to 80 atoms): 470 to 4,971 s each on 16 vCPUs (AMD EPYC, Intel Xeon).", "rev-vdW-DF2 single point on a slab in VASP, with Bader's charges by critic2, 10 runs (72 to 80 atoms): 879 to 3,809 s each on 16 vCPUs (AMD EPYC, Intel Xeon).", "RPBE, BEEF-vdW and r²SCAN+rVV10 single points on a slab in VASP, 8 runs (72 to 80 atoms): 4,184 to 6,503 s each on 16 vCPUs (AMD EPYC, Intel Xeon).", "rev-vdW-DF2 test for spin in VASP (72 atoms): 1,034 s on 16 vCPUs (Intel Xeon).", "rev-vdW-DF2 test for spin, force constants of a guest, and single point without it in VASP, 7 runs (80 atoms): 1,941 to 4,411 s each on 16 vCPUs (AMD EPYC, Intel Xeon).", "rev-vdW-DF2 search for a saddle in VASP, with the learned potential PET-MAD choosing the steps, 9 runs (80 atoms): 1,147 to 2,737 s each on 16 vCPUs (AMD EPYC, Intel Xeon).", "rev-vdW-DF2 relaxations from a saddle's two sides in VASP, with the learned potential PET-MAD choosing the steps, 4 runs (80 atoms): 1,122 to 8,594 s each on 16 vCPUs (AMD EPYC, Intel Xeon).", "rev-vdW-DF2 band between two minima in VASP, with the learned potential PET-MAD choosing the steps, 2 runs (80 atoms): 15,382 to 15,890 s each on 32 vCPUs (AMD EPYC, Intel Xeon).", "rev-vdW-DF2 relaxation of a molecule, and its single points in four functionals, in VASP, 2 runs (2 atoms): 132 to 278 s each on 16 vCPUs (AMD EPYC, Intel Xeon)."]}